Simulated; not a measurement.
{"formula": "ThOBr", "space_group": "R-3m", "property": "refractive index and optical absorption", "method": {"name": "r²SCAN+rVV10 by independent particles, moved to HSE06's gap, without excitons, local fields, phonons or spin–orbit coupling", "program": "dft", "known_error": "In our tests on 54 crystals with direct gaps over 1.2 eV, it missed the refractive index measured below the gap by 3% on average, while Abbe numbers were about a quarter too high, and absorption near the edge was often only half the measured."}, "notes": ["Local fields would lower the index and the absorption most for light polarised perpendicular to its layers. In our tests on four layered semiconductors, that index less the one within the layers was 0.2 to 0.6 too high, so a large birefringence may be half the real one, and a small one many times too small or of the wrong sign.", "The onsets share the error of HSE06's gap. In our tests on 150 semiconductors to which it gave 1 to 4 eV, HSE06 missed the measured gap by 0.3 eV on average, and was up to about 1 eV too narrow in ionic ones.", "Coordinates of k are in the reciprocal axes of the conventional cell."], "caution": "Some of these results are doubtful; see the notes after them.", "values": {"refractive_index_at_long_wavelengths": 2.69, "electronic_permittivity": 7.27, "refractive_index_at_589_nm": 2.7, "refractive_index_at_589_nm_by_polarisation": {"across c": 3.19, "along c": 1.72}, "birefringence_at_long_wavelengths": 0.262, "birefringence_at_589_nm": 1.477, "abbe_number": null, "onset_of_direct_absorption_at_1_per_μm_eV": 1.44, "onset_above_band_gap_eV": 0.04, "onset_of_direct_absorption_at_10_per_μm_eV": 1.54, "direct_absorption_at_589_nm_per_μm": 21, "efficiency_of_an_ideal_solar_cell_0.5_μm_thick_by_direct_absorption_percent": 31.6}, "structure": {"cell": {"a": 4.048, "c": 29.998}, "sites": [["Th", "6c", 0, 0, 0.213], ["O", "6c", 0, 0, 0.1346], ["Br", "6c", 0, 0, 0.3852]], "relaxed_in": "r²SCAN+rVV10", "starting_structure": "a calculated one from the Alexandria database"}, "ground_state": {"method": "r²SCAN+rVV10", "program": "dft", "energy_above_hull_meV_per_atom": 6, "magnetic_order": "none"}, "notes_on_the_results": {"notes": ["Every transition is moved up by 0.40 eV, which makes the least direct gap 1.44 eV, as in HSE06. The band gap in HSE06 is 1.41 eV, and without phonons nothing is absorbed between the two.", "The transition across r²SCAN+rVV10's least direct gap, at a point near k = (0.28, 0, 0.54), is weak: its Kane energy 2|p|²/m is 0.22 eV, as a mean over polarisations (0.00 across c and 0.66 along c). No transition at that point up to 3.0 eV higher has a mean Kane energy of 1 eV. But absorption is strong just above that gap, so the transition across the least direct gap doesn't describe the edge.", "The polarisations' onsets lie close together: their spread, from where one reaches 1 per μm to where all do, is 0.06 eV.", "Up to 8 eV, the mean ε₂, smoothed by 0.1 eV, has 7 peaks, of which the lowest in energy and the most prominent are 7.6 at 1.6 eV, 9.3 at 2.7 eV, 5.3 at 6.3 eV and 5.6 at 7.9 eV.", "Light of 589 nm lies above the direct gap, so the index there is the real part of a complex one, which we haven't tested and which can change fast with the wavelength. The mean index rises by 0.7675 from 656 to 486 nm, for an Abbe number of 2.2, which doesn't count, since the crystal absorbs at or near those wavelengths.", "The mean indices, the absorption, its onsets and the efficiency are from n and k averaged over the three principal polarisations, whose permittivities are the eigenvalues of the complex tensor. The electronic permittivity is the mean of those eigenvalues in the static limit, and so needn't be the mean index squared. At 589 nm the three polarisations have indices of 1.72, 3.19 and 3.19, and coefficients 4πk/λ of 37, 14 and 14 per μm. Where the polarisations differ much, a real film or powder can be far from their mean, depending on its grains' size and orientation. Strong transitions at lower photon energies push at least one polarisation's ε₁ near or below zero there. Local fields and those transitions' lifetimes would move and weaken that resonance, so the values at this wavelength are only rough.", "Sunlight (AM1.5G) offers 32.7 mA/cm² above the band gap of 1.41 eV, of which a film 500 nm thick on a mirror, with no reflection at its front, absorbs 31.0. With only the radiative loss of a perfect absorber with that gap, a film's efficiency would be 31.6%.", "The remaining notes are on the crystal's structure and ground state.", "Learned potentials relaxed some other structures of this formula and put them higher, and DFT didn't calculate them, so one may still be lower.", "At its size, the gap in r²SCAN+rVV10 is typically 20 to 40% too narrow, by our tests, and can be under half the real one."]}, "run_times": {"this_property": ["HSE06 single point with band energies (6 atoms, 121 k-points, bands at 5 k-points): 15 s on 16 vCPUs (AMD EPYC).", "r²SCAN+rVV10 single point with independent-particle optics (6 atoms, 121 k-points, 76 bands, k·p interpolation between the k-points): 21 s on 4 vCPUs (AMD EPYC).", "r²SCAN+rVV10 single point with independent-particle optics (6 atoms, 121 k-points, 1 k-point for the optics, 34 empty bands): 13 s on 4 vCPUs (AMD EPYC).", "Together these used 6.3 vCPU-minutes."]}}